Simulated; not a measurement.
{"formula": "Y2Au2Zn", "space_group": "P4/mbm", "property": "relaxed structure and formation energy", "method": {"name": "r²SCAN", "program": "our DFT code", "known_error": "On alloys and other crystals with few anions or none in our tests, it missed measured formation enthalpies by 0.05 eV per atom and volumes by 1.5% on average. Its competing phases and elements may have used any of our builds. Put on one zero, their energies agreed within 0.13 meV per atom in nine of ten, but about one magnetic run in fifty ended in another state."}, "notes": ["A learned potential took the relaxation's first steps, and DFT finished it. No distortion of lower symmetry was looked for, except any that an order of spins or orbitals brings, so the crystal may be unstable against one.", "The values with spin–orbit coupling rest on a further run, with no atom moved. All the others leave it out. In our tests on six compounds, our DFT code and VASP differed by 0.01 eV per atom on average in the coupling's effect on the formation energy.", "The hull is built from a list of measured and predicted phases of these elements, in the same method. Most of those were relaxed by a learned potential and then loosely by DFT, which in a few left the potential's cell as it was.", "In our tests the cohesive energies of 22 transition metals missed by 0.4 eV per atom on average, and a compound carries its elements' errors in proportion.", "The states at the Fermi level are averaged over about 0.1 eV.", "The formation energy is relative to hcp Y (ferromagnetic in r²SCAN, unlike the real metal; the moments lower that metal by about 40 meV per Y atom), fcc Au and hcp Zn.", "Our list of phases has no other structure of this formula, so none was compared."], "values": {"formation_energy_eV_per_atom": -0.736, "energy_above_hull_meV_per_atom": 97, "cohesive_energy_eV_per_atom": 4.05, "band_gap_eV": 0.0, "states_at_fermi_level_per_eV_per_atom": 0.8, "unenhanced_sommerfeld_coefficient_mJ_per_K2_per_mol_of_atoms": 1.89, "density_g_per_cm3": 9.38, "volume_Å3_per_atom": 22.57, "magnetic_order": "none", "formation_energy_with_spin_orbit_eV_per_atom": -0.768, "band_gap_with_spin_orbit_eV": 0.0, "states_at_fermi_level_with_spin_orbit_per_eV_per_atom": 0.78, "dimensions_of_bonding": 3, "is_polar": false, "nearest_neighbours_Å": {"Au–Au": 2.87, "Y–Au": 2.87, "Au–Zn": 3.01}, "neighbours": {"Y": "6 Au (2 at 2.87 and 4 at 3.03 Å) and 4 Zn at 3.43 Å", "Au": "1 Au at 2.87 Å, 6 Y (2 at 2.87 and 4 at 3.03 Å) and 2 Zn at 3.01 Å", "Zn": "4 Au at 3.01 Å and 8 Y at 3.43 Å"}, "shortest_distances_of_other_pairs_Å": {"Y–Y": 3.74, "Zn–Zn": 3.8}, "lowest_mixture_of_other_formulas": [{"formula": "YAuZn", "space_group": "Pnma", "share_of_atoms": 0.6, "formation_energy_eV_per_atom": -0.749, "structure_is_by_analogy": true}, {"formula": "YAu", "space_group": "Cmcm", "share_of_atoms": 0.4, "formation_energy_eV_per_atom": -0.957, "structure_is_from": "the Materials Project"}], "energy_above_that_mixture_meV_per_atom": 97}, "structure": {"cell": {"a": 7.705, "c": 3.802}, "sites": [["Y", "4g", 0.1714, 0.6714, 0], ["Au", "4h", 0.3685, 0.8685, 0.5], ["Zn", "2b", 0, 0, 0.5]], "relaxed_in": "r²SCAN", "before_relaxation": {"source": "a calculated one from the Alexandria database", "space_group": "P4/mbm", "cell": {"a": 7.746, "c": 3.847}, "sites": [["Y", "4g", 0.1705, 0.6705, 0], ["Au", "4h", 0.368, 0.868, 0.5], ["Zn", "2b", 0, 0, 0.5]]}}, "notes_on_the_results": {"notes": ["No lower state came from starting with parallel or opposed spins."]}, "run_times": {"relaxation_and_ground_state": ["The learned potential PET-MAD, first guess at the structure, which DFT may not use (10 atoms): 8 s on 4 vCPUs (Intel Xeon).", "Our DFT code, r²SCAN single point, 9 runs (10 atoms): from 9 s (160 k-points, light settings) to 31 s (160 k-points, spin-polarised, light settings) on 4 vCPUs (AMD EPYC), summing to 2.5 min.", "Our DFT code, r²SCAN single point, 3 runs (20 atoms, 96 k-points, spin-polarised, light settings): 10 to 20 s each on 16 vCPUs, summing to 42 s.", "Our DFT code, r²SCAN relaxation (10 atoms, 160 k-points, 6 steps): 19 s on 4 vCPUs (AMD EPYC).", "Our DFT code, r²SCAN relaxation (10 atoms, 400 k-points, 5 steps): 10 s on 16 vCPUs (AMD EPYC).", "Our DFT code, r²SCAN single point with band energies (10 atoms, 192 k-points, bands at 119 k-points): 10 s on 16 vCPUs (Intel Xeon).", "Our DFT code, r²SCAN single point with density of states (10 atoms, 108 k-points, 864-point k-mesh for the density of states): 21 s on 4 vCPUs (AMD EPYC).", "Our DFT code, r²SCAN+SOC single point with density of states (10 atoms, 108 k-points, 864-point k-mesh for the density of states): 23 s on 16 vCPUs (AMD EPYC).", "Together these used 36 vCPU-minutes."]}}